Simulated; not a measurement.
{"formula": "LaSi5", "space_group": "C2/m", "property": "Seebeck coefficient against doping and temperature", "of": {"carriers": "electrons"}, "method": {"name": "Boltzmann equation at a constant relaxation time, on HSE06's bands with spin–orbit coupling, as our own script fitted them to its levels and r²SCAN's", "program": "The DFT code and BoltzTraP2 26.3.1", "known_error": "In our tests on five undoped semimetals at 300 K, it had the wrong sign in two, and missed the measured coefficients by 8 to 79 μV/K, while it gave another, Fe₂VAl, a false gap of about 1 eV. In later tests with the DFT code on ScAs and WSi₂, whose bands overlap by over 1 eV, it had the right signs, and missed their small coefficients by up to 7 μV/K. Our only test on a doped crystal whose bands overlap by over 0.1 eV in r²SCAN was Cu₃SbSe₄, which is really a semiconductor, and there it missed measured coefficients by up to 370 μV/K."}, "notes": ["BoltzTraP2 interpolated the bands from 740 k-points that symmetry leaves distinct, and misses further points near the edges by about 16 meV.", "Each mass is that of one parabolic band with as many electrons and the same conductivity or Seebeck coefficient. Those are of the electrons alone, and count the undoped crystal's own among them.", "The values without an axis are for grains of all orientations side by side. In so low a symmetry the axes are the conductivity's principal ones, which are found anew at each doping and temperature.", "While one sign of carrier conducts, the coefficient depends on how the relaxation time changes with energy, and not on its length. The second set of values has scattering in proportion to the density of states, which in doped crystals missed measurements by more, nearly always falling short, and sometimes had the wrong sign. Among undoped semimetals it had the measured sign in CoSi, NbP, NbAs, TaAs and ScAs, but on r²SCAN's bands not in Fe₂VAl.", "Doping only moves the Fermi level in the static crystal's bands, which is crude at 10²¹ per cm³. Phonon drag and polarons are left out, and whether the crystal can be so doped or so heated isn't calculated."], "caution": "Some of these results are doubtful; see the notes after them.", "structure": {"cell": {"a": 15.022, "b": 3.919, "c": 8.913, "beta": 106.36}, "sites": [["La", "4i", 0.0788, 0, 0.2565], ["Si", "4i", 0.1389, 0, 0.6967], ["Si", "4i", 0.1682, 0, -0.0262], ["Si", "4i", 0.261, 0, 0.5798], ["Si", "4i", 0.4314, 0, 0.0374], ["Si", "4i", 0.4517, 0, 0.3722]], "relaxed_in": "r²SCAN", "starting_structure": "a calculated one from the Materials Project"}, "values": {"seebeck_coefficient_microvolt_per_K": null}, "ground_state": {"method": "r²SCAN", "program": "dft", "energy_above_hull_meV_per_atom": 187, "magnetic_order": "none"}, "notes_on_the_results": {"notes": ["The interpolation misses further points near the edges by about 16 meV, which is more than our check allows. So the figures are only a guide, and aren't counted as this crystal's values.", "The bands are r²SCAN's, corrected by a fit to HSE06's own levels at 75 k-points. Near the edges the fit misses a point that is left out of it by about 13 meV, on average.", "The bands have an overlap of 0.34 eV, against an overlap of 0.28 eV in r²SCAN with spin–orbit coupling. A narrow gap or an overlap can change much with the method, and these results with it. HSE06 places f bands only roughly, so these results would be unreliable if the narrow f bands of La lay near a band edge, which this calculation doesn't tell.", "Within 0.3 eV of their bottom, the conduction bands have minima at the zone-boundary point k = (1, 0, 0) (one valley), at a point near k = (0.4, 0, −0.52) (2 valleys, 0.11 eV higher), at a point near k = (0.38, 0, −0.04) (2 valleys, 0.18 eV higher), at a point near k = (0.36, 0.24, −0.42) (4 valleys, 0.22 eV higher) and further off at other points. Here k is in the reciprocal axes of the conventional cell. Valleys with a barrier of under 15 meV between them count as one.", "If the real crystal has a gap, even HSE06 may leave it too narrow or closed, since the structure was relaxed without one, which can move the bonds that set it.", "The undoped crystal's own electrons and holes change the coefficient by 10 μV/K or more up to 10²⁰ per cm³ at 300 K, up to 10²¹ at 600 K and up to 10²¹ at 900 K, and the second set's often at heavier doping and lower temperature too. Those values, of which some even have their sign reversed, hang on the overlap, and on giving electrons and holes the same relaxation time.", "The undoped values hang on the overlap, and the coefficient above all on the assumption that electrons and holes have the same relaxation time.", "The highest power factor is sought among the dopings of 10¹⁷ to 10²¹ per cm³ that give the coefficient the carriers' own sign, and leave the Fermi level within 0.5 eV of the overlap. At 900 K it is still rising at one of those limits. At 300, 600 and 900 K its coefficient is under 100 μV/K in size, so the carriers' own conduction of heat would leave a poor thermoelectric."]}, "run_times": {"this_property": ["r²SCAN+SOC single point with band energies, 10 runs (12 atoms, 240 k-points): from 14 s (bands at 9 k-points) to 50 s (bands at 145 k-points) on 16 vCPUs (AMD EPYC), summing to 5.3 min.", "Gaussian-process model of a hybrid's correction to the bands, 4 runs: 2 s each on 4 vCPUs (AMD EPYC), summing to 8 s.", "HSE06+SOC single point with band energies, 3 runs (12 atoms, 25 k-points, light settings): from 91 s (bands at 26 k-points) to 1.8 min (bands at 20 k-points) on 16 vCPUs (AMD EPYC), summing to 5.1 min.", "BoltzTraP2, band interpolation and Boltzmann transport (12 atoms, 10 bands, 740 irreducible k-points): 25 s on 4 vCPUs (AMD EPYC).", "BoltzTraP2, band interpolation and search for valleys (12 atoms, 10 bands, 740 irreducible k-points): 23 s on 4 vCPUs (AMD EPYC).", "Together these used 2.8 vCPU-hours."]}}